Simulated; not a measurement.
{"formula": "Sc2Zn3Sn3", "space_group": "Pmmm", "property": "band gap", "method": {"name": "HSE06, without phonons or spin–orbit coupling", "program": "dft", "known_error": "In our tests HSE06 closed several narrow gaps, of up to 0.3 eV, and an optical one of 0.75 eV. A zero can also be false where the real crystal has a lower symmetry."}, "notes": ["The remaining notes are on the crystal's structure and ground state.", "r²SCAN puts grey tin, the reference for Sn, about 0.1 eV per atom too far below white tin, the metal (against the real difference in Mehl et al., arXiv:2010.07168). So a metal's formation energy can be about 0.1 eV too high for each Sn atom, as our fit to measured intermetallics also finds, with a wide scatter. That changes its energy above the hull only where elemental Sn is a competing phase."], "values": {"band_gap_eV": 0.0, "band_gap_with_spin_orbit_eV": null}, "structure": {"cell": {"a": 4.312, "b": 4.345, "c": 8.407}, "sites": [["Sc", "2q", 0, 0, 0.2484], ["Zn", "1e", 0, 0.5, 0], ["Zn", "2t", 0.5, 0.5, 0.2296], ["Sn", "1b", 0.5, 0, 0], ["Sn", "1d", 0.5, 0, 0.5], ["Sn", "1g", 0, 0.5, 0.5]], "relaxed_in": "r²SCAN", "starting_structure": "a calculated one from the Alexandria database"}, "ground_state": {"method": "r²SCAN", "program": "dft", "energy_above_hull_meV_per_atom": 68, "band_gap_eV": 0.0, "band_gap_with_spin_orbit_eV": 0.0, "magnetic_order": "none"}, "notes_on_the_results": {"notes": ["HSE06 with spin–orbit coupling wasn't run, since so plain a metal would have no gap with it either."]}, "run_times": {"this_property": ["HSE06 single point with band energies (8 atoms, 108 k-points, bands at 12 k-points): 20 s on 16 vCPUs (AMD EPYC)."]}}